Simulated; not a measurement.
{"formula": "GeS2", "space_group": "P4_2/nmc", "property": "band gap under pressure", "method": {"name": "r²SCAN+rVV10, from cells of slightly less and more volume with the shape and atoms relaxed, at 0 K", "program": "dft", "known_error": "In our tests of r²SCAN on nine mostly stiff crystals without moments, the gap's dE/d ln V was on average 1.0 eV from the measured one and its dE/dP 7 meV per GPa, though a soft crystal's error per GPa can be many times that."}, "notes": ["Its molecules, chains or layers are only weakly bound to one another, so the modulus, and any slope per GPa, is rough.", "The remaining notes are on the crystal's structure and ground state.", "A real form can lie above another if it is made at high pressure or temperature. DFT can also misrank two forms, as r²SCAN puts rutile above anatase, and hcp Co above bcc.", "The gap in r²SCAN+rVV10 is typically 20 to 30% too narrow, by our tests."], "caution": "Some of these results are doubtful; see the notes after them.", "structure": {"origin_choice": 2, "cell": {"a": 3.476, "c": 11.006}, "sites": [["Ge", "2a", 0.75, 0.25, 0.75], ["S", "4d", 0.25, 0.25, 0.1221]], "relaxed_in": "r²SCAN+rVV10", "starting_structure": "a calculated one from the Materials Project"}, "values": {"gap_slope_with_pressure_meV_per_GPa": 42.7, "gap_slope_with_log_volume_eV": -1.09, "least_direct_gap_slope_with_log_volume_eV": 0.08, "hydrostatic_bulk_modulus_GPa": 25.6}, "measured": ["Measured on GeS2 (amorphous): bulk modulus 13.5 GPa."], "ground_state": {"method": "r²SCAN+rVV10", "program": "dft", "energy_above_hull_meV_per_atom": 26, "band_gap_eV": 1.51, "magnetic_order": "none"}, "notes_on_the_results": {"notes": ["With 2% less and more volume (steps of 0.02 in ln V), and the shape and atoms relaxed, the pressure changes by +0.56 and −0.46 GPa, which is a bulk modulus of 25.6 GPa. Each 1% of volume changes a by 0.09% and c by 0.81%.", "The r²SCAN+rVV10 gap changes by +24 meV when squeezed and by −20 meV when stretched, so dE/d ln V is −1.09 eV and dE/dP is 42.7 meV per GPa.", "The least direct gap changes by −1 meV when squeezed and by +2 meV when stretched, so its dE/d ln V is 0.08 eV and its dE/dP is −3.0 meV per GPa.", "A slope of under 1 eV in the volume is within the method's error, so even its sign is unsure.", "The remaining notes are on the crystal's structure and ground state.", "The crystal lies 26 meV per atom above another structure of this formula, a measured one (COD 1528803) in space group I-42d, whose strongest bonds, judged by their lengths, form a three-dimensional network."]}, "run_times": {"this_property": ["r²SCAN+rVV10 relaxation in a fixed cell, 5 runs (6 atoms, 288 k-points): from 6 s (1 step) to 10 s (3 steps) on 4 vCPUs (AMD EPYC), summing to 38 s.", "r²SCAN+rVV10 single point with band energies, 3 runs (6 atoms, bands at 27 k-points): from 5 s (100 k-points) to 6 s (64 k-points) on 4 vCPUs (AMD EPYC), summing to 16 s.", "Together these used 3.6 vCPU-minutes."]}}